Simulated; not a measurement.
{"formula": "SrCa2Bi2", "space_group": "P-3m1", "property": "band gap under pressure", "method": {"name": "r²SCAN+rVV10, from cells of slightly less and more volume with the shape and atoms relaxed, at 0 K", "program": "dft", "known_error": "In our tests of r²SCAN on nine mostly stiff crystals without moments, the gap's dE/d ln V was on average 1.0 eV from the measured one and its dE/dP 7 meV per GPa, though a soft crystal's error per GPa can be many times that."}, "notes": ["The slopes leave out spin–orbit coupling, which can change them.", "The remaining notes are on the crystal's structure and ground state.", "Without spin–orbit coupling, the gap in r²SCAN+rVV10 of a compound of Pb, Bi or Po can be far wider than the real one, as it is in PbTe and Bi₂Te₃.", "With spin–orbit coupling a gap in r²SCAN+rVV10 is usually too narrow, so it needn't be nearer the real one than the gap without."], "structure": {"cell": {"a": 5.196, "c": 8.036}, "sites": [["Sr", "1a", 0, 0, 0], ["Ca", "2d", "1/3", "2/3", 0.3542], ["Bi", "2d", "1/3", "2/3", 0.765]], "relaxed_in": "r²SCAN+rVV10", "starting_structure": "a calculated one from the Alexandria database"}, "values": {"gap_slope_with_pressure_meV_per_GPa": null, "gap_slope_with_log_volume_eV": null, "least_direct_gap_slope_with_log_volume_eV": -2.33, "hydrostatic_bulk_modulus_GPa": 30.3}, "ground_state": {"method": "r²SCAN+rVV10", "program": "dft", "energy_above_hull_meV_per_atom": 0, "band_gap_eV": 1.42, "band_gap_with_spin_orbit_eV": 1.09, "magnetic_order": "none"}, "notes_on_the_results": {"notes": ["With 2% less and more volume (steps of 0.02 in ln V), and the shape and atoms relaxed, the pressure changes by +0.63 and −0.58 GPa, which is a bulk modulus of 30.3 GPa. Each 1% of volume changes a by 0.22% and c by 0.56%.", "The r²SCAN+rVV10 gap changes by −37 meV when squeezed and by +15 meV when stretched. Those make no single slope, as the bottom of the conduction bands moves to another k-point when stretched. The squeezed side alone gives a dE/d ln V of 1.83 eV and the stretched side 0.77, and neither counts as a result.", "The least direct gap changes by +46 meV when squeezed and by −47 meV when stretched, so its dE/d ln V is −2.33 eV and its dE/dP is 76.8 meV per GPa."]}, "run_times": {"this_property": ["r²SCAN+rVV10 relaxation in a fixed cell, 5 runs (5 atoms, 243 k-points): from 7 s (1 step) to 21 s (3 steps) on 16 vCPUs, summing to 60 s.", "r²SCAN+rVV10 relaxation in a fixed cell, 2 runs (5 atoms, 243 k-points, 2 steps): 12 to 13 s each on 4 vCPUs (AMD EPYC).", "r²SCAN+rVV10 single point with band energies, 3 runs (5 atoms, 75 k-points): from 7 s to 8 s (both of those: bands at 24 k-points) on 4 vCPUs (AMD EPYC), summing to 23 s.", "Together these used 19 vCPU-minutes."]}}